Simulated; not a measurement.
{"formula": "LiInSn", "space_group": "F-43m", "property": "Seebeck coefficient against doping and temperature", "of": {"carriers": "electrons"}, "method": {"name": "Boltzmann equation at a constant relaxation time, on r²SCAN's bands with spin–orbit coupling", "program": "The DFT code and BoltzTraP2 26.3.1", "known_error": "In our tests on six undoped semimetals at 300 K, it had the wrong sign in four, and missed the measured coefficients by 9 to 177 μV/K. In later tests with the DFT code on ScAs and WSi₂, whose bands overlap by over 1 eV, it had the right signs, and missed their small coefficients by up to 7 μV/K. Our only test on a doped crystal whose bands overlap by over 0.1 eV in r²SCAN was Cu₃SbSe₄, which is really a semiconductor, and there it missed measured coefficients by up to 340 μV/K."}, "notes": ["BoltzTraP2 interpolated the bands from 595 k-points that symmetry leaves distinct, and misses further points near the edges by about 1 meV.", "Each mass is that of one parabolic band with as many electrons and the same conductivity or Seebeck coefficient. Those are of the electrons alone, and count the undoped crystal's own among them.", "While one sign of carrier conducts, the coefficient depends on how the relaxation time changes with energy, and not on its length. The second set of values has scattering in proportion to the density of states, which in doped crystals missed measurements by more, nearly always falling short, and sometimes had the wrong sign. Among undoped semimetals it had the measured sign in CoSi, NbP, NbAs, TaAs and ScAs, but on r²SCAN's bands not in Fe₂VAl.", "Doping only moves the Fermi level in the static crystal's bands, which is crude at 10²¹ per cm³. Phonon drag and polarons are left out, and whether the crystal can be so doped or so heated isn't calculated.", "The remaining notes are on the crystal's structure and ground state.", "A real form can lie above another if it is made at high pressure or temperature. DFT can also misrank two forms, as r²SCAN puts rutile above anatase, and hcp Co above bcc."], "caution": "Some of these results are doubtful; see the notes after them.", "values": {"net_doping_per_cm3": [1e+18, 1e+19, 1e+20, 1e+21], "seebeck_coefficient_microvolt_per_K": {"300 K": [-20, -21, -29, -32], "600 K": [-31, -33, -50, -63], "900 K": [-36, -39, -62, -91]}, "seebeck_coefficient_with_scattering_by_density_of_states_microvolt_per_K": {"300 K": [-17, -19, -22, 6], "600 K": [-17, -18, -22, 19], "900 K": [-6, -7, -11, 17]}, "conductivity_over_relaxation_time_1e18_per_ohm_m_s": {"300 K": [34, 34, 42, 140], "600 K": [38, 38, 45, 130], "900 K": [45, 45, 50, 130]}, "undoped_seebeck_coefficient_microvolt_per_K": {"300 K": -20, "600 K": -30, "900 K": -36}, "undoped_seebeck_coefficient_with_scattering_by_density_of_states_microvolt_per_K": {"300 K": -17, "600 K": -16, "900 K": -6}, "undoped_conductivity_over_relaxation_time_1e18_per_ohm_m_s": {"300 K": 34, "600 K": 38, "900 K": 45}, "undoped_carriers_of_each_sign_per_cm3": {"300 K": 7.9e+19, "600 K": 9.5e+19, "900 K": 1.3e+20}, "fermi_level_above_the_conduction_band_bottom_eV": {"300 K": [0.13, 0.14, 0.19, 0.47], "600 K": [0.13, 0.14, 0.19, 0.45], "900 K": [0.12, 0.13, 0.17, 0.42]}, "conductivity_mass_in_electron_masses": {"300 K": [0.11, 0.11, 0.12, 0.21], "600 K": [0.12, 0.12, 0.13, 0.21], "900 K": [0.14, 0.14, 0.14, 0.22]}, "seebeck_mass_in_electron_masses": {"300 K": [0.46, 0.46, 0.47, 1.1], "600 K": [0.49, 0.5, 0.52, 1.1], "900 K": [0.59, 0.59, 0.63, 1.1]}, "highest_power_factor_over_relaxation_time_1e10_W_per_m_K2_s": {"300 K": 14, "600 K": 54, "900 K": 110}, "doping_at_that_power_factor_per_cm3": {"300 K": 1e+21, "600 K": 1e+21, "900 K": 1e+21}, "seebeck_coefficient_at_that_power_factor_microvolt_per_K": {"300 K": -32, "600 K": -63, "900 K": -91}, "overlap_of_these_bands_eV": 0.37}, "structure": {"cell": {"a": 6.713}, "sites": [["Li", "4a", 0, 0, 0], ["In", "4c", 0.25, 0.25, 0.25], ["Sn", "4b", 0.5, 0.5, 0.5]], "relaxed_in": "r²SCAN", "starting_structure": "a measured one from the Crystallography Open Database"}, "ground_state": {"method": "r²SCAN", "program": "dft", "energy_above_hull_meV_per_atom": 36, "magnetic_order": "none"}, "notes_on_the_results": {"notes": ["The undoped crystal's own electrons and holes change the coefficient by 10 μV/K or more up to 10²⁰ per cm³ at 300 K, up to 10²⁰ at 600 K and up to 10²⁰ at 900 K, and the second set's often at heavier doping and lower temperature too. Those values hang on the overlap, and on giving electrons and holes the same relaxation time. r²SCAN can close a real gap. HSE06 gives these bands no gap.", "The bands have an overlap of 0.37 eV, against an overlap of 0.19 eV without spin–orbit coupling. A narrow gap or an overlap can change much with the method, and these results with it.", "Within 0.3 eV of their bottom, the conduction bands have minima at L (4 valleys). Valleys with a barrier of under 15 meV between them count as one.", "If the real crystal has a gap, even HSE06 may leave it too narrow or closed, since the structure was relaxed without one, which can move the bonds that set it.", "The undoped values hang on the overlap, and the coefficient above all on the assumption that electrons and holes have the same relaxation time.", "The highest power factor is sought among the dopings of 10¹⁷ to 10²¹ per cm³ that give the coefficient the carriers' own sign, and leave the Fermi level within 0.5 eV of the overlap. At 300, 600 and 900 K it is still rising at one of those limits. At 300, 600 and 900 K its coefficient is under 100 μV/K in size, so the carriers' own conduction of heat would leave a poor thermoelectric.", "The remaining notes are on the crystal's structure and ground state.", "The crystal lies 36 meV per atom above another structure of this formula, one from the Materials Project in space group F-43m too but with its atoms arranged differently.", "The ground state's bands, in r²SCAN, touch or overlap only slightly, and that functional can close a real gap."]}, "run_times": {"this_property": ["r²SCAN+SOC single point with band energies, 2 runs (3 atoms, 9×9×9 k-mesh): 16 s (bands at 29 k-points) and 29 s (bands at 127 k-points) on 4 vCPUs (Intel Xeon).", "r²SCAN+SOC single point with band energies, 2 runs (3 atoms, 9×9×9 k-mesh): 8 s (bands at 246 k-points) and 11 s (bands at 225 k-points) on 16 vCPUs (AMD EPYC).", "BoltzTraP2, band interpolation and Boltzmann transport (3 atoms, 10 bands, 595 irreducible k-points): 32 s on 4 vCPUs (AMD EPYC).", "BoltzTraP2, band interpolation and search for valleys (3 atoms, 10 bands, 595 irreducible k-points): 32 s on 4 vCPUs (AMD EPYC).", "Together these used 12 vCPU-minutes."]}}